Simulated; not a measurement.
{"formula": "Pd4Cu3Au2", "space_group": "C2/m", "property": "Bader charges", "method": {"name": "r²SCAN, with Bader's analysis of the density", "program": "our DFT code", "known_error": "In our tests on over 100 crystals, our DFT code's and VASP's mean charges of an element differed by 0.01 e in the median, and by about 0.3 e at most, in perchlorates, where our DFT code's match a calculation with all the electrons."}, "notes": ["Sites are numbered by element in the order of the structure's list, and are given only where an element's atoms differ by 0.05 e or more.", "A Bader charge is not an oxidation state: in a salt it's usually smaller, and in an alloy it also counts how the atoms share the space.", "Our own script averages the atoms' charges, and gives any maximum of the density on a bond between two like atoms of a non-metal or metalloid to those atoms.", "Electrons between the atoms, as in an electride, count as an atom's unless the density has a maximum there.", "The values leave out spin–orbit coupling."], "structure": {"cell": {"a": 8.652, "b": 3.934, "c": 8.12, "beta": 109.9}, "sites": [["Pd", "4i", 0.0155, 0, 0.3425], ["Pd", "4i", 0.3381, 0, 0.1124], ["Cu", "2a", 0, 0, 0], ["Cu", "4i", 0.3418, 0, 0.4427], ["Au", "4i", 0.3232, 0, 0.7673]], "relaxed_in": "r²SCAN", "starting_structure": "a calculated one from the Alexandria database"}, "values": {"mean_charges_e": {"Pd": -0.1, "Cu": 0.32, "Au": -0.28}, "charges_of_unlike_sites_e": {"Pd1": -0.13, "Pd2": -0.07}, "mean_basin_volumes_Å3": {"Pd": 15.3, "Cu": 11.2, "Au": 17.5}}, "ground_state": {"method": "r²SCAN", "program": "our DFT code", "energy_above_hull_meV_per_atom": 23, "magnetic_order": "none"}, "run_times": {"this_property": ["Our DFT code, r²SCAN single point with Bader charges (9 atoms, 675 k-points): 22 s on 16 vCPUs (AMD EPYC)."]}}